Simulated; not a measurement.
{"formula": "Mg2Rh3Sn2", "space_group": "R3m", "property": "orbital make-up of the electronic states", "method": {"name": "r²SCAN, with Löwdin's projections of the states", "program": "our DFT code", "known_error": "In our tests on 61 crystals, our DFT code and VASP agreed within 0.05 eV on a centre and 1 point on a share nine times in ten, but another choice of orbitals often changes a share by 10 to 60% of itself, and typically moves a centre by 0.1 eV, or by 0.3 for an early metal's d and 0.7 for a metal's p."}, "notes": ["Our DFT code projects the states on free atoms' orbitals, made orthogonal by Löwdin's method, and our own script averages over energy, so counts and shares are approximate.", "A shell's centre is the mean energy of the middle 80% of its filled states, over all its element's atoms, and its marks are the means around their 10% and 90% points. Its count includes its share of the bonds, so a formally empty shell has one too.", "Energies are from the Fermi level, and states are counted down to −12 eV, or −17 for Sn 5s and Sn 5p. A shell may have gaps between its marks, so its centre is a mean and needn't be a level. Weight in a distant band can pull a mark far out, and the centre too.", "Densities of states are of both spins, and are converged to about 5%, except beside narrow peaks and in dips. Those at the Fermi level are averaged over about 0.1 eV, so beside a steep edge they take in its tail.", "The rest of the states lies in shells that aren't named, such as most elements' outer s, or in no orbital, as between the atoms. Most metals' empty p shells aren't projected on, so their neighbours' counts and shares take in part of that weight.", "These states are calculated without spin–orbit coupling, which would split Sn 5p."], "values": {"filled_shells": {"Rh 4d": {"electrons_per_atom": 8.7, "centre_eV": -2.29, "lower_mark_eV": -4.1, "upper_mark_eV": -0.9}, "Sn 5s": {"electrons_per_atom": 1.4, "centre_eV": -7.97, "lower_mark_eV": -9.2, "upper_mark_eV": -3.6}, "Sn 5p": {"electrons_per_atom": 3.0, "centre_eV": -3.35, "lower_mark_eV": -5.2, "upper_mark_eV": -0.7}}, "states_at_the_fermi_level_per_eV_per_atom": 0.54, "mean_states_per_eV_per_atom_in_ranges_from_the_fermi_level": {"−1.5 to 0 eV": 0.86, "−0.3 to 0 eV": 0.59, "0 to 0.3 eV": 0.4, "0 to 1.5 eV": 0.29}, "shares_at_the_fermi_level_percent": {"Rh 4d": 52, "Sn 5p": 30, "Sn 5s": 3, "the rest": 15}, "states_at_the_fermi_level_per_eV_per_atom_of_its_element": {"Rh 4d": 0.65, "Sn 5s": 0.061, "Sn 5p": 0.57}}, "structure": {"cell": {"a": 4.432, "c": 21.458}, "sites": [["Mg", "3a", 0, 0, 0], ["Mg", "3a", 0, 0, 0.489], ["Rh", "3a", 0, 0, 0.1243], ["Rh", "3a", 0, 0, 0.616], ["Rh", "3a", 0, 0, 0.8713], ["Sn", "3a", 0, 0, 0.2496], ["Sn", "3a", 0, 0, 0.7431]], "relaxed_in": "r²SCAN", "starting_structure": "a calculated one from the Open Quantum Materials Database"}, "ground_state": {"method": "r²SCAN", "program": "our DFT code", "energy_above_hull_meV_per_atom": 0, "magnetic_order": "none"}, "notes_on_the_results": {"notes": ["Within 1.5 eV of the Fermi level the density of states, per eV and atom and averaged over about 0.1 eV, is highest (1.62) at −1.40 eV. It stays above half of that from −2.58 to −0.98 eV, which reaches beyond those 1.5 eV. Within 1.5 eV of the Fermi level it is lowest (0.17) at +0.95 eV."]}, "run_times": {"this_property": ["Our DFT code, r²SCAN single point with density of states (7 atoms, 9×9×9 k-mesh, 17×17×17 k-mesh for the density of states): 40 s on 16 vCPUs (AMD EPYC)."]}}